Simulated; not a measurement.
{"title": "Later ligand exchange, on amorphous SiO₂ with 4.1 OH per nm²: first WF₆ binds at O–H and loses F as HF; and in this step the grafted group loses F as HF to another O–H", "sort": "later ligand exchange", "process": "Steps of this sort occur in a precursor's half-cycle of atomic layer deposition. These molecules and this surface are one of many combinations that were calculated for comparison, and need not be a working process.", "equation": "O–H* + O–WF₅* → (O)₂WF₄* + HF", "notation": "A star marks what is bound to the surface. The atoms before a grafted atom count the surface's hydrogens that its ligands have taken, and it may be bonded to more.", "surface": "amorphous SiO₂ with 4.1 OH per nm², carrying the product of O–H* + WF₆ → O–WF₅* + HF. Its W atom is bonded to one O of the face's own", "molecules": ["WF₆, tungsten hexafluoride", "HF, hydrogen fluoride"], "series": [{"series": "on several surfaces: first WF₆ binds at X–H and loses F as HF; and in this step the grafted group loses F as HF to another X–H", "what_changes": "the surface", "here": "amorphous SiO₂ with 4.1 OH per nm²"}, {"series": "on amorphous SiO₂ with 4.1 OH per nm²: first MF₆ binds at O–H and loses F as HF; and in this step the grafted group loses F as HF to another O–H", "what_changes": "the central atom M", "here": "W"}, {"series": "on amorphous SiO₂ with 4.1 OH per nm²: first WL₆ binds at O–H and loses L as HL; and in this step the grafted group loses L as HL to another O–H", "what_changes": "the ligand L", "here": "F"}, {"series": "on amorphous SiO₂ with 4.1 OH per nm²: WF₆ loses one F after another, the first as it arrives from the gas", "what_changes": "the number of ligands already lost", "here": 1}], "method": {"slab": "The slab was cut from a glass that the learned potential PET-MAD-S 1.6 quenched from the melt, and that r²SCAN+rVV10 relaxed to zero stress. Its lower part is held, and the cut bonds there are capped with H or OH. That potential chose which silanols to condense, and annealed the top, and r²SCAN+rVV10 then chose among several forms. This is one patch of 1.5 nm² of one glass, whose sites differ from each other and from other patches'. It has strained small rings, and hollows about 5 Å deep. The first exchange was kept to silanols with another Si's within 3.2 Å, so that a second is in reach. For this record DFT relaxed all but the 34 held atoms of the slab's 106 (WSi₂₉H₁₁O₆₀F₅), in a periodic cell of 12.05 by 12.04 Å at 91° (1.45 nm²) that is 25 Å high.", "dft": "Plane-wave PAW DFT in our DFT code, with a cutoff of 570 eV (around which the plane waves fade out), the Γ point alone, Gaussian smearing of 0.01 eV and a dipole correction. Each gas is one molecule in a box, at the same cutoff. Structures were converged on r²SCAN+rVV10's own forces, to 0.03 eV/Å unless a doubt says otherwise, by our optimiser, in which a learned potential only chooses the next point. Each energy is then a single point with a search for lower electronic states, magnetic ones included. The values in HSE06-D3(BJ), rev-vdW-DF2, RPBE and ωB97M-V are such single points on r²SCAN+rVV10's structures, and not those methods' own minima or saddles. RPBE has no dispersion term, so can put a state that dispersion binds, as it does a large adsorbed molecule, far too high.", "search": "Paths were searched with the potential PET-MAD (PET-MAD-S 1.6, learned from r²SCAN without spin), with D3(BJ) added. From 15 choices of reacting atoms it relaxed 206 poses with the bonds half made, tried to climb from 32 of them to saddles, and drove the bonds from 20 other starts, and found 42 paths, repeats included. The choices were of these sorts: at an OH bonded to one Si, with that group's own hydrogen; at an OH bonded to one Si, with the proton of a neighbour, an OH bonded to one Si. A second learned potential made 175 further searches for saddles. 9 of the lowest paths were then tried in DFT. The record gives one that runs downhill from the gas if there is one, and otherwise the lowest, preferring those without side reactions. Each saddle has a negative curvature in DFT, and was followed down on both sides. A lower path, or another reaction altogether, may exist.", "zero_point_terms": "They are harmonic, from the vibrations of 13 atoms at and around the reacting bonds, with all the others held. Each is for r²SCAN+rVV10's own states, and needn't suit a method whose value is between others.", "warnings": "The optimiser's points go through the program's interface for dynamics, which can warn of a trajectory's energy whenever the search jumps to an unrelated structure. A real change of electronic state at a given structure shows against its single point, and is then listed as a doubt."}, "known_errors": ["This sort of step missed our check against measurements. Against 4 measured apparent activation energies, of silanes with silica's OH and of water with Al–CH₃, with zero-point terms added, r²SCAN+rVV10 was off by 0.27 eV on average (31% of their mean size), and too low in 2. On the same structures the error was 0.26 eV (30%) in HSE06-D3(BJ), 0.28 eV (33%) in rev-vdW-DF2, 0.48 eV (56%) in RPBE. Of 5 differences over 0.3 eV between those cases, r²SCAN+rVV10 had the right sign in 3, and was off by 0.45 eV (55%) on average. One reference was measured in supercritical CO₂, and one is our slope through two measured rates. No barrier of a metal precursor, or on a nitride, was checked. As a rough test of energies, one molecule's ligand exchanges in r²SCAN+rVV10 released this share of a whole cycle's measured heat, which includes the film's condensation: 72% for Al₂O₃.", "In 97 random steps of this kind, searched with one potential, a second search with twice the tries found a path more than 0.1 eV lower, or one with no barrier, in 16, where barriers averaged 0.9 eV. Three slower ones hadn't ended, and neither search can find a mechanism that wasn't among its routes.", "On our structures, mostly of non-metals, VASP's single points repeated 133 of r²SCAN+rVV10's barriers to 0.008 eV on average (1% of their mean size), and 159 reaction energies to 0.012 eV (1%). A finer k-mesh moved such values by under 0.01 eV on average (under 1%), and by 0.17 eV at most.", "Energies are electronic ones, extrapolated to no smearing, with no zero-point, thermal or entropy terms and no spin–orbit coupling. They hold for this slab and coverage, and the slab's size wasn't varied for this case."], "reacting_bonds": {"site_and_mechanism": "at an OH bonded to one Si, with the proton of a neighbour, an OH bonded to one Si", "bonds_to_form": ["H99–F103", "W101–O96"], "bonds_to_break": ["O98–H99"], "pairs_that_the_search_drew_together": ["H97–O98"], "bonds_free_to_break_or_stay": ["W101–F103", "O96–H97"]}, "outcome": "Two saddles were found on the path.", "values": [{"quantity": "barrier", "definition": "The energy of saddle 2 less that of the surface before the step. It's the path's largest rise from a minimum to a later saddle.", "eV": {"r²SCAN+rVV10": 0.9, "HSE06-D3(BJ)": 1.08, "rev-vdW-DF2": 1.01, "RPBE": 1.49, "ωB97M-V": 1.01}, "agreement": "The slab's 4 methods with dispersion span 0.18 eV, or 20% of r²SCAN+rVV10's value.", "zero_point_term_to_add_eV": {"r²SCAN+rVV10": -0.04}}, {"quantity": "reverse barrier", "definition": "The energy of saddle 2 less that of the path's end. It's the largest such rise on the way back from the path's end.", "eV": {"r²SCAN+rVV10": 0.53, "HSE06-D3(BJ)": 0.62, "rev-vdW-DF2": 0.59, "RPBE": 0.81, "ωB97M-V": 0.64}, "agreement": "The slab's 4 methods with dispersion span 0.11 eV, or 21% of r²SCAN+rVV10's value.", "zero_point_term_to_add_eV": {"r²SCAN+rVV10": -0.03}}, {"quantity": "reaction energy", "definition": "The energy of the products apart less that of the surface before the step. It's negative where the step releases energy. The surface after was relaxed from this path's end, and may not be in its lowest form.", "eV": {"r²SCAN+rVV10": 0.79, "HSE06-D3(BJ)": 0.78, "rev-vdW-DF2": 0.74, "RPBE": 0.68, "ωB97M-V": 0.73}, "agreement": "The slab's 4 methods with dispersion agree on the sign, and span 0.06 eV, or 8% of r²SCAN+rVV10's value. RPBE, without dispersion, has the same sign as r²SCAN+rVV10.", "zero_point_term_to_add_eV": {"r²SCAN+rVV10": -0.1}}, {"quantity": "reaction energy to the lowest product found", "definition": "The same equation's energy, to the lowest product of a separate search over sites and conformers, which a learned potential proposed and DFT relaxed. No path to that product was calculated. This case's series take this value. Its route or site, before it relaxed: at an OH bonded to one Si, with that group's own hydrogen. In it O92 is bonded to Si71 and W101; W101 is bonded to F104, F106, F103, O100, O92 and F105. It's the lower of the two in r²SCAN+rVV10, but in RPBE the product of the plain reaction energy lies lower.", "eV": {"r²SCAN+rVV10": 0.72, "HSE06-D3(BJ)": 0.75, "rev-vdW-DF2": 0.7, "RPBE": 0.9, "ωB97M-V": 0.69}, "agreement": "The slab's 4 methods with dispersion agree on the sign, and span 0.06 eV, or 8% of r²SCAN+rVV10's value. RPBE, without dispersion, has the same sign as r²SCAN+rVV10."}, {"quantity": "reaction energy before anything leaves", "definition": "The energy of the path's end less that of the surface before the step.", "eV": {"r²SCAN+rVV10": 0.37, "HSE06-D3(BJ)": 0.45, "rev-vdW-DF2": 0.42, "RPBE": 0.67, "ωB97M-V": 0.37}, "agreement": "The slab's 4 methods with dispersion agree on the sign, and span 0.08 eV, or 22% of r²SCAN+rVV10's value. RPBE, without dispersion, has the same sign as r²SCAN+rVV10.", "zero_point_term_to_add_eV": {"r²SCAN+rVV10": -0.01}}, {"quantity": "desorption energy of what leaves", "definition": "The energy of the products apart less that of the path's end. It includes the surface's relaxation afterwards, and no barrier to it was searched for.", "eV": {"r²SCAN+rVV10": 0.42, "HSE06-D3(BJ)": 0.33, "rev-vdW-DF2": 0.31, "RPBE": 0.01, "ωB97M-V": 0.36}, "agreement": "The slab's 4 methods with dispersion agree on the sign, and span 0.11 eV, or 26% of r²SCAN+rVV10's value.", "zero_point_term_to_add_eV": {"r²SCAN+rVV10": -0.09}}], "rate_constants": {"about": "log₁₀ of rates in s⁻¹ over one saddle at one site, by harmonic transition-state theory. Each takes its method's energies, and r²SCAN+rVV10's quantum vibrations of the atoms that the zero-point terms cover, with those under 50 cm⁻¹ raised to that. The spread is that of the methods with dispersion. It isn't the whole error, since tunnelling, other paths, anharmonic motion and the other atoms' entropy are left out. None is given where a barrier is too low for the theory, or from a molecule that the method binds by under 3kT. They haven't been checked against measurements, and aren't rates of growth or etching.", "tables": [{"of": "From the surface before the step over saddle 2.", "rates": [{"celsius": 100, "log10_per_second": {"r²SCAN+rVV10": -0.3, "HSE06-D3(BJ)": -2.7, "rev-vdW-DF2": -1.8, "RPBE": -8.3, "ωB97M-V": -1.8}, "spread_in_decades": 2.4}, {"celsius": 200, "log10_per_second": {"r²SCAN+rVV10": 2.0, "HSE06-D3(BJ)": 0.1, "rev-vdW-DF2": 0.8, "RPBE": -4.3, "ωB97M-V": 0.8}, "spread_in_decades": 1.9}, {"celsius": 300, "log10_per_second": {"r²SCAN+rVV10": 3.4, "HSE06-D3(BJ)": 1.9, "rev-vdW-DF2": 2.4, "RPBE": -1.7, "ωB97M-V": 2.5}, "spread_in_decades": 1.5}, {"celsius": 400, "log10_per_second": {"r²SCAN+rVV10": 4.5, "HSE06-D3(BJ)": 3.1, "rev-vdW-DF2": 3.6, "RPBE": 0.1, "ωB97M-V": 3.6}, "spread_in_decades": 1.4}]}, {"of": "Backwards from the path's end over saddle 2. The molecule can desorb instead, so this doesn't rank gases by how readily they react.", "rates": [{"celsius": 100, "log10_per_second": {"r²SCAN+rVV10": 4.6, "HSE06-D3(BJ)": 3.4, "rev-vdW-DF2": 3.8, "RPBE": null, "ωB97M-V": 3.1}, "spread_in_decades": 1.5}, {"celsius": 200, "log10_per_second": {"r²SCAN+rVV10": 5.8, "HSE06-D3(BJ)": 4.9, "rev-vdW-DF2": 5.3, "RPBE": null, "ωB97M-V": 4.7}, "spread_in_decades": 1.1}, {"celsius": 300, "log10_per_second": {"r²SCAN+rVV10": 6.7, "HSE06-D3(BJ)": 5.9, "rev-vdW-DF2": 6.2, "RPBE": null, "ωB97M-V": 5.7}, "spread_in_decades": 1.0}, {"celsius": 400, "log10_per_second": {"r²SCAN+rVV10": 7.2, "HSE06-D3(BJ)": 6.5, "rev-vdW-DF2": 6.8, "RPBE": null, "ωB97M-V": 6.4}, "spread_in_decades": 0.8}]}]}, "notes": ["HSE06-D3(BJ)'s values are less sure, since the program warned of the path's end and the surface after the step (dispersion reference change)."], "states": {"about": "All of these are r²SCAN+rVV10's, unless a key names another method. An atom's number is its place in the cell, and a bonded neighbour is any atom within about 1.3 times the sum of the covalent radii, which at a saddle can be a mere contact. Energies count from the surface before the step, with any arriving gas far away. An imaginary wavenumber is from DFT's curvature along a direction that the optimiser's model gave, so its size is a lower limit. Stiff vibrations are the harmonic ones above 1300 cm⁻¹, of the atoms around the reacting bonds alone. A slab's gap and edges are those of the whole thin slab at its k-points, surface states and underside included, so they aren't the material's own. Where a molecule has no bound empty level, its LUMO is a state of its box. The dipole is the whole cell's, and is positive where its positive end is on top.", "in_order": [{"state": "the surface before the step", "is": "a minimum", "energy_eV": 0.0, "lengths_Å": {"H99–F103": 4.74, "W101–O96": 3.58, "O98–H99": 0.96, "H97–O98": 1.72, "W101–F103": 1.87, "O96–H97": 0.97}, "stiff_vibrations_per_cm": [3557, 3844], "bonded_neighbours_Å": {"O96": "H97 0.97, Si72 1.59", "H97": "O96 0.97", "O98": "H99 0.96, Si74 1.62", "H99": "O98 0.96", "W101": "O100 1.83, F106 1.84, F104 1.84, F102 1.85, F105 1.86, F103 1.87", "F103": "W101 1.87"}, "bader_charges_e": {"O96": -1.5, "H97": 0.66, "O98": -1.43, "H99": 0.63, "W101": 3.46, "F103": -0.64}, "gap_eV": {"r²SCAN+rVV10": 3.08, "HSE06-D3(BJ)": 4.33}, "band_edges_from_the_vacuum_eV": {"r²SCAN+rVV10": {"highest_filled": -8.33, "lowest_empty": -5.25}, "HSE06-D3(BJ)": {"highest_filled": -9.29, "lowest_empty": -4.97}}, "dipole_e_Å": -0.73}, {"state": "the path's start", "is": "a minimum", "energy_eV": 0.0, "lengths_Å": {"H99–F103": 4.41, "W101–O96": 3.59, "O98–H99": 0.96, "H97–O98": 1.71, "W101–F103": 1.85, "O96–H97": 0.97}}, {"state": "saddle 1", "is": "a saddle", "energy_eV": 0.21, "lengths_Å": {"H99–F103": 2.37, "W101–O96": 3.0, "O98–H99": 0.96, "H97–O98": 1.71, "W101–F103": 1.86, "O96–H97": 0.97}, "angles_deg": {"O98–H99–F103": 137, "W101–F103–H99": 112, "F103–W101–O96": 88, "H97–O96–W101": 104}, "imaginary_wavenumber_per_cm": 25, "stiff_vibrations_per_cm": [3523, 3832], "bonded_neighbours_Å": {"O96": "H97 0.97, Si72 1.60", "H97": "O96 0.97", "O98": "H99 0.96, Si74 1.62", "H99": "O98 0.96", "W101": "O100 1.82, F105 1.84, F106 1.84, F103 1.86, F104 1.87, F102 1.88", "F103": "W101 1.86"}, "bader_charges_e": {"O96": -1.5, "H97": 0.67, "O98": -1.43, "H99": 0.63, "W101": 3.44, "F103": -0.62}, "gap_eV": {"r²SCAN+rVV10": 3.35, "HSE06-D3(BJ)": 4.59}, "dipole_e_Å": -0.72}, {"state": "intermediate 1", "is": "a minimum", "energy_eV": 0.17, "lengths_Å": {"H99–F103": 2.01, "W101–O96": 2.43, "O98–H99": 0.96, "H97–O98": 1.64, "W101–F103": 1.87, "O96–H97": 0.99}}, {"state": "saddle 2", "is": "a saddle", "energy_eV": 0.9, "lengths_Å": {"H99–F103": 1.14, "W101–O96": 2.04, "O98–H99": 1.19, "H97–O98": 1.02, "W101–F103": 2.13, "O96–H97": 1.57}, "angles_deg": {"O98–H99–F103": 160, "W101–F103–H99": 112, "F103–W101–O96": 81, "H97–O96–W101": 109}, "imaginary_wavenumber_per_cm": 132, "stiff_vibrations_per_cm": [1358, 1672, 2840], "bonded_neighbours_Å": {"O96": "Si72 1.63, W101 2.04", "H97": "O98 1.02", "O98": "H97 1.02, H99 1.19, Si74 1.65", "H99": "F103 1.14, O98 1.19", "W101": "F102 1.84, F105 1.85, F106 1.86, F104 1.92, F103 2.13, O100 1.87, O96 2.04", "F103": "H99 1.14, W101 2.13"}, "bader_charges_e": {"O96": -1.45, "H97": 0.67, "O98": -1.44, "H99": 0.7, "W101": 3.4, "F103": -0.7}, "gap_eV": {"r²SCAN+rVV10": 3.83, "HSE06-D3(BJ)": 5.11}, "dipole_e_Å": -1.03}, {"state": "the path's end", "is": "a minimum", "energy_eV": 0.37, "lengths_Å": {"H99–F103": 0.94, "W101–O96": 1.91, "O98–H99": 1.79, "H97–O98": 0.96, "W101–F103": 3.8, "O96–H97": 2.08}, "stiff_vibrations_per_cm": [3643, 3780], "bonded_neighbours_Å": {"O96": "Si72 1.65, W101 1.91", "H97": "O98 0.96", "O98": "H97 0.96, Si74 1.62", "H99": "F103 0.94", "W101": "F102 1.84, F106 1.85, F104 1.85, F105 1.86, O100 1.85, O96 1.91", "F103": "H99 0.94"}, "bader_charges_e": {"O96": -1.38, "H97": 0.64, "O98": -1.45, "H99": 0.74, "W101": 3.42, "F103": -0.76}, "gap_eV": {"r²SCAN+rVV10": 3.5, "HSE06-D3(BJ)": 4.72}, "dipole_e_Å": -1.03}, {"state": "the surface after the step", "is": "a minimum", "lengths_Å": {"W101–O96": 1.89, "H97–O98": 0.96, "O96–H97": 2.07}, "stiff_vibrations_per_cm": [3836], "bonded_neighbours_Å": {"O96": "Si72 1.65, W101 1.89", "H97": "O98 0.96", "O98": "H97 0.96, Si74 1.60", "W101": "F105 1.85, F102 1.85, F106 1.85, F104 1.86, O100 1.87, O96 1.89"}, "bader_charges_e": {"O96": -1.37, "H97": 0.63, "O98": -1.45, "W101": 3.42}, "gap_eV": {"r²SCAN+rVV10": 3.49, "HSE06-D3(BJ)": 4.69}, "band_edges_from_the_vacuum_eV": {"r²SCAN+rVV10": {"highest_filled": -8.74, "lowest_empty": -5.25}, "HSE06-D3(BJ)": {"highest_filled": -9.67, "lowest_empty": -4.98}}, "dipole_e_Å": -0.88}, {"state": "the leaving gas", "is": "a molecule of HF", "lengths_Å": {"H99–F103": 0.92}, "stiff_vibrations_per_cm": [4092], "bonded_neighbours_Å": {"H99": "F103 0.92", "F103": "H99 0.92"}, "bader_charges_e": {"H99": 0.72, "F103": -0.72}, "homo_lumo_gap_eV": {"r²SCAN+rVV10": 9.74, "HSE06-D3(BJ)": 10.74}}]}, "structures": {"about": "Positions in Å of the reacting groups and the atoms that hold them, with the vacuum along +z. The slab is periodic in its plane, so two bonded atoms may be printed a cell apart. The minima and saddles are r²SCAN+rVV10's.", "the path's start": "Si72 8.21 6.41 14.73; Si74 7.45 1.80 14.86; O96 8.43 5.09 15.60; H97 7.80 4.37 15.74; O98 7.32 2.78 16.15; H99 7.88 2.59 16.90; O100 11.31 5.37 15.86; W101 11.46 4.40 17.40; F102 12.56 3.13 16.57; F103 11.66 3.48 19.00; F104 10.07 3.23 16.99; F105 10.29 5.51 18.28; F106 12.95 5.36 17.90", "saddle 1": "Si72 8.20 6.45 14.74; Si74 7.46 1.79 14.85; O96 8.37 5.13 15.63; H97 7.76 4.38 15.72; O98 7.32 2.78 16.13; H99 7.74 2.53 16.96; O100 11.37 5.45 15.95; W101 10.76 4.30 17.23; F102 12.11 2.99 17.15; F103 9.63 3.19 18.22; F104 10.13 3.24 15.83; F105 9.68 5.62 17.90; F106 11.89 4.82 18.59", "saddle 2": "Si72 8.25 6.47 14.74; Si74 7.40 1.86 14.77; O96 8.52 5.15 15.67; H97 7.56 3.91 15.66; O98 7.25 2.99 15.97; H99 7.81 3.10 17.02; O100 11.06 5.42 15.78; W101 9.90 4.89 17.15; F102 10.75 3.88 18.43; F103 8.41 3.56 17.87; F104 10.12 3.24 16.21; F105 8.63 5.92 18.00; F106 10.92 6.20 17.99", "the path's end": "Si72 8.23 6.56 14.72; Si74 7.37 1.81 14.80; O96 8.50 5.28 15.72; H97 7.30 3.63 16.12; O98 7.30 2.67 16.17; H99 8.32 1.84 17.39; O100 11.11 5.58 15.88; W101 9.83 4.86 17.02; F102 11.10 4.45 18.28; F103 8.94 1.25 17.78; F104 10.07 3.19 16.26; F105 8.49 4.18 18.10; F106 9.59 6.51 17.83"}, "run_times": ["search for the lowest product with the learned potential PET-MAD and D3(BJ), 2 runs (106 to 108 atoms): 848 to 947 s each on 16 vCPUs (AMD EPYC).", "first guesses at the step's saddles with the learned potential PET-MAD and D3(BJ), 2 runs (106 to 108 atoms): 367 to 829 s each on 16 vCPUs (AMD EPYC, Intel Xeon).", "relaxations with a learned potential, and not DFT, 2 runs (104 to 106 atoms): 15 to 77 s each on one shared H100.", "checks of the proposed structures with the learned potential PET-MAD and D3(BJ), 3 runs (106 to 108 atoms): 43 to 216 s each on 8 vCPUs (AMD EPYC).", "r²SCAN+rVV10 relaxation in our DFT code, with the learned potential PET-MAD choosing the steps, 12 runs (101 to 106 atoms): 34 to 91 s each on 16 vCPUs (AMD EPYC).", "r²SCAN+rVV10 single point in our DFT code, with a search for lower electronic states, 17 runs (101 to 106 atoms): 50 to 118 s each on 16 vCPUs (AMD EPYC).", "r²SCAN+rVV10 relaxation of a molecule in our DFT code, with the learned potential PET-MAD choosing the steps, 2 runs (2 to 7 atoms): 19 to 24 s each on 8 vCPUs (AMD EPYC).", "r²SCAN+rVV10 single point of a molecule in our DFT code, with a search for lower electronic states, 2 runs (2 to 7 atoms): 20 to 31 s each on 8 vCPUs (AMD EPYC).", "search for the step's paths with the learned potential PET-MAD and D3(BJ) (106 atoms): 8,089 s on 16 vCPUs (AMD EPYC).", "searches for saddles and their ends with a learned potential, and not DFT, 3 runs (106 atoms): 28 to 81 s each on one shared H100.", "turning groups about their bonds, with no energies: 3 s on 4 vCPUs (AMD EPYC).", "r²SCAN+rVV10 search for saddles and their ends in our DFT code, with the learned potential PET-MAD choosing the steps (106 atoms): 3,381 s on 16 vCPUs (AMD EPYC).", "rev-vdW-DF2 single point in our DFT code, with a search for lower electronic states, 2 runs (104 to 106 atoms): 38 to 48 s each on 16 vCPUs (AMD EPYC).", "RPBE single point in our DFT code, with a search for lower electronic states, 2 runs (104 to 106 atoms): 31 to 36 s each on 16 vCPUs (AMD EPYC).", "HSE06-D3(BJ) single point in our DFT code, with a search for lower electronic states, 2 runs (104 to 106 atoms): 12 to 13 s each on one H200.", "ωB97M-V single point in our DFT code, with a search for lower electronic states, 2 runs (104 to 106 atoms): 22 s each on one H200.", "rev-vdW-DF2 single point of a molecule in our DFT code, with a search for lower electronic states (2 atoms): 19 s on 8 vCPUs (Intel Xeon).", "RPBE single point of a molecule in our DFT code, with a search for lower electronic states (2 atoms): 10 s on 8 vCPUs (Intel Xeon).", "HSE06-D3(BJ) single point of a molecule in our DFT code, with a search for lower electronic states (2 atoms): 20 s on 8 vCPUs (Intel Xeon).", "ωB97M-V single point of a molecule in our DFT code, with a search for lower electronic states (2 atoms): 62 s on 8 vCPUs (Intel Xeon).", "rev-vdW-DF2 single points on 4 structures in our DFT code, with a search for lower electronic states (106 atoms): 291 s on 16 vCPUs (Intel Xeon).", "RPBE single points on 4 structures in our DFT code, with a search for lower electronic states (106 atoms): 286 s on 16 vCPUs (Intel Xeon).", "HSE06-D3(BJ) single points on 4 structures in our DFT code, with a search for lower electronic states (106 atoms): 56 s on one H200.", "ωB97M-V single points on 4 structures in our DFT code, with a search for lower electronic states (106 atoms): 89 s on one H200.", "r²SCAN+rVV10 force constants by finite differences in our DFT code, 5 runs (104 to 106 atoms): 555 to 925 s each on 16 vCPUs (AMD EPYC, Intel Xeon).", "r²SCAN+rVV10 force constants by finite differences in our DFT code (2 atoms): 44 s on 8 vCPUs (AMD EPYC)."]}